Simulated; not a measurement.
{"material": "amorphous Si₀.₆Sc₀.₄O₁.₈ on 4H-SiC", "family": "amorphous insulators on GaN and silicon carbide", "design": {"channel": "4H-SiC", "host": "Si", "guest": "Sc", "share": 0.4, "nitrogen": 0}, "what": "one periodic stack of amorphous Si₀.₆Sc₀.₄O₁.₈ and 4H-SiC(0001), with two interfaces", "formula": "Sc14C120H24O75Si141", "method": "Quenched from the melt with the learned potential PET-MAD, and partly relaxed in r²SCAN with the channel's inner planes held. The barriers use this stack's line-up, HSE06 edges for the channel, and dielectric-dependent PBE0 edges for the vibrating glass. The channel is two mirrored halves, whose backs are capped with hydrogen and face each other across a gap.", "check_against_measurements": {"summary": "Barriers for holes were compared with 18 photoemission values from three groups, mostly of simple oxides on GaN. A change of insulator within one group's values was 0.63 eV off, against 1.03 eV for predicting no change, but among the metal oxides alone it was hardly better than predicting no change. Barriers for electrons failed the same check (1.6 eV off, no better than no change), and oxynitrides, the interface's own dipole and the other properties are unchecked.", "properties": {"barrier for holes": {"bar": "missed, with an error in a change of 0.63 eV, where 0.5 was allowed and predicting no change gives 1.03", "least_change_taken_as_resolved": "0.65 eV"}}, "failed": {"barrier for electrons": "an error in a change of 1.63 eV, against a bar of 0.50 and 1.60 for predicting no change"}}, "caveats": ["The hybrid's gaps of these glasses can miss those of real films by about 2 eV either way. Silica's is 9.9 eV against a measured 8.9 (Afanas'ev and Stesmans, 2000), and MgO's barriers on GaN are 2.3 eV for holes and 0.1 for electrons, against a measured 1.2 and 2.8 (Supardan and colleagues, 2019)."], "caution": "Some of these results are doubtful; see the notes after them.", "against_photoemission": "This very pair wasn't compared. In the check's SiO₂ on 4H-SiC, the insulator's conduction edge over the channel's valence edge is 0.13 eV above one group's measured value, and the barrier for holes is 0.88 eV above one group's measured value. This design may miss by another amount.", "quench_ps": 13.8, "barriers_ev": {"electrons": 2.606, "holes": 2.11}, "r2scan_gap_at_one_k_point_ev": 2.5, "largest_force_left_ev_angstrom": 0.102, "structure_from_learned_potential": {"lattice_angstrom": [[9.228, 5.328, 0.0], [-9.228, 5.328, 0.0], [0.0, 0.0, 43.909]], "sites_fractional": [["Si", 0.0015, 0.504, 0.6241], ["Si", 0.1627, 0.8338, 0.6231], ["Si", 0.0006, 0.0, 0.6218], ["Si", 0.1542, 0.3276, 0.6255], ["Si", 0.333, 0.6668, 0.6236], ["Si", 0.3405, 0.1667, 0.6266], ["Si", 0.4977, 0.5023, 0.6251], ["Si", 0.6638, 0.8313, 0.6246], ["Si", 0.4946, 0.9971, 0.6235], ["Si", 0.6754, 0.3379, 0.6233], ["Si", 0.8353, 0.6702, 0.6235], ["Si", 0.8236, 0.1621, 0.6227], ["C", 0.1693, 0.67, 0.6099], ["C", 0.3305, 0.9997, 0.6099], ["C", 0.1714, 0.169, 0.6114], ["C", 0.3275, 0.4965, 0.611], ["C", 0.4993, 0.8331, 0.6098], ["C", 0.503, 0.3365, 0.6122], ["C", 0.6654, 0.6663, 0.6102], ["C", 0.8308, 0.9984, 0.6102], ["C", 0.66, 0.1648, 0.6087], ["C", 0.8364, 0.5051, 0.6092], ["C", 0.9992, 0.8335, 0.6077], ["C", 0.9928, 0.3316, 0.6097], ["Si", 0.1674, 0.6674, 0.5666], ["Si", 0.3325, 0.0002, 0.5667], ["Si", 0.1685, 0.1675, 0.5674], ["Si", 0.3318, 0.499, 0.5672], ["Si", 0.4999, 0.8333, 0.5666], ["Si", 0.5003, 0.3339, 0.5675], ["Si", 0.6665, 0.6665, 0.5669], ["Si", 0.8324, 0.9993, 0.5667], ["Si", 0.6653, 0.1663, 0.5662], ["Si", 0.8339, 0.501, 0.5665], ["Si", 0.9999, 0.833, 0.5658], ["Si", 0.9987, 0.3331, 0.5668], ["C", 0.1667, 0.5, 0.5526], ["C", 0.3333, 0.8333, 0.5526], ["C", 0.1667, 1.0, 0.5526], ["C", 0.3333, 0.3333, 0.5526], ["C", 0.5, 0.6667, 0.5526], ["C", 0.5, 0.1667, 0.5526], ["C", 0.6667, 0.5, 0.5526], ["C", 0.8333, 0.8333, 0.5526], ["C", 0.6667, 1.0, 0.5526], ["C", 0.8333, 0.3333, 0.5526], ["C", 0.0, 0.6667, 0.5526], ["C", 0.0, 0.1667, 0.5526], ["Si", 0.1667, 0.5, 0.5094], ["Si", 0.3333, 0.8333, 0.5094], ["Si", 0.1667, 1.0, 0.5094], ["Si", 0.3333, 0.3333, 0.5094], ["Si", 0.5, 0.6667, 0.5094], ["Si", 0.5, 0.1667, 0.5094], ["Si", 0.6667, 0.5, 0.5094], ["Si", 0.8333, 0.8333, 0.5094], ["Si", 0.6667, 1.0, 0.5094], ["Si", 0.8333, 0.3333, 0.5094], ["Si", 0.0, 0.6667, 0.5094], ["Si", 0.0, 0.1667, 0.5094], ["C", 0.1667, 0.6667, 0.4951], ["C", 0.3333, 0.0, 0.4951], ["C", 0.1667, 0.1667, 0.4951], ["C", 0.3333, 0.5, 0.4951], ["C", 0.5, 0.8333, 0.4951], ["C", 0.5, 0.3333, 0.4951], ["C", 0.6667, 0.6667, 0.4951], ["C", 0.8333, 0.0, 0.4951], ["C", 0.6667, 0.1667, 0.4951], ["C", 0.8333, 0.5, 0.4951], ["C", 0.0, 0.8333, 0.4951], ["C", 0.0, 0.3333, 0.4951], ["Si", 0.1667, 0.6667, 0.4521], ["Si", 0.3333, 0.0, 0.4521], ["Si", 0.1667, 0.1667, 0.4521], ["Si", 0.3333, 0.5, 0.4521], ["Si", 0.5, 0.8333, 0.4521], ["Si", 0.5, 0.3333, 0.4521], ["Si", 0.6667, 0.6667, 0.4521], ["Si", 0.8333, 0.0, 0.4521], ["Si", 0.6667, 0.1667, 0.4521], ["Si", 0.8333, 0.5, 0.4521], ["Si", 0.0, 0.8333, 0.4521], ["Si", 0.0, 0.3333, 0.4521], ["C", 1.0, 0.5, 0.4379], ["C", 0.1667, 0.8333, 0.4379], ["C", 0.0, 0.0, 0.4379], ["C", 0.1667, 0.3333, 0.4379], ["C", 0.3333, 0.6667, 0.4379], ["C", 0.3333, 0.1667, 0.4379], ["C", 0.5, 0.5, 0.4379], ["C", 0.6667, 0.8333, 0.4379], ["C", 0.5, 1.0, 0.4379], ["C", 0.6667, 0.3333, 0.4379], ["C", 0.8333, 0.6667, 0.4379], ["C", 0.8333, 0.1667, 0.4379], ["Si", 1.0, 0.5, 0.3947], ["Si", 0.1667, 0.8333, 0.3947], ["Si", 0.0, 0.0, 0.3947], ["Si", 0.1667, 0.3333, 0.3947], ["Si", 0.3333, 0.6667, 0.3947], ["Si", 0.3333, 0.1667, 0.3947], ["Si", 0.5, 0.5, 0.3947], ["Si", 0.6667, 0.8333, 0.3947], ["Si", 0.5, 1.0, 0.3947], ["Si", 0.6667, 0.3333, 0.3947], ["Si", 0.8333, 0.6667, 0.3947], ["Si", 0.8333, 0.1667, 0.3947], ["C", 0.1667, 0.6667, 0.3804], ["C", 0.3333, 0.0, 0.3804], ["C", 0.1667, 0.1667, 0.3804], ["C", 0.3333, 0.5, 0.3804], ["C", 0.5, 0.8333, 0.3804], ["C", 0.5, 0.3333, 0.3804], ["C", 0.6667, 0.6667, 0.3804], ["C", 0.8333, 0.0, 0.3804], ["C", 0.6667, 0.1667, 0.3804], ["C", 0.8333, 0.5, 0.3804], ["C", 0.0, 0.8333, 0.3804], ["C", 0.0, 0.3333, 0.3804], ["H", 0.1667, 0.6667, 0.356], ["H", 0.3333, 0.0, 0.356], ["H", 0.1667, 0.1667, 0.356], ["H", 0.3333, 0.5, 0.356], ["H", 0.5, 0.8333, 0.356], ["H", 0.5, 0.3333, 0.356], ["H", 0.6667, 0.6667, 0.356], ["H", 0.8333, 0.0, 0.356], ["H", 0.6667, 0.1667, 0.356], ["H", 0.8333, 0.5, 0.356], ["H", 0.0, 0.8333, 0.356], ["H", 0.0, 0.3333, 0.356], ["Si", 0.9998, 0.5, 0.9995], ["Si", 0.1724, 0.8342, 0.9993], ["Si", 0.0018, 0.0066, 0.9997], ["Si", 0.1666, 0.3414, 0.9982], ["Si", 0.3392, 0.671, 0.0018], ["Si", 0.3353, 0.1696, 0.9982], ["Si", 0.5031, 0.5049, 0.9989], ["Si", 0.6708, 0.8362, 0.0016], ["Si", 0.503, 0.0014, 0.0014], ["Si", 0.6661, 0.3354, 0.9994], ["Si", 0.8334, 0.6683, 0.9994], ["Si", 0.8304, 0.1687, 0.0002], ["C", 0.1674, 0.667, 0.014], ["C", 0.3345, 0.0021, 0.0135], ["C", 0.17, 0.1736, 0.0125], ["C", 0.3345, 0.5021, 0.0138], ["C", 0.5039, 0.8365, 0.0158], ["C", 0.4992, 0.3352, 0.0134], ["C", 0.6695, 0.6688, 0.0149], ["C", 0.836, 0.0043, 0.0148], ["C", 0.6652, 0.1686, 0.0149], ["C", 0.8355, 0.5026, 0.0137], ["C", 0.0046, 0.8368, 0.0123], ["C", 0.9995, 0.3351, 0.014], ["Si", 0.1662, 0.6665, 0.0574], ["Si", 0.3333, 0.0006, 0.0572], ["Si", 0.1676, 0.1686, 0.0566], ["Si", 0.3334, 0.4999, 0.0571], ["Si", 0.5009, 0.8339, 0.0581], ["Si", 0.4995, 0.3335, 0.0567], ["Si", 0.6671, 0.6666, 0.0574], ["Si", 0.834, 0.0009, 0.0575], ["Si", 0.6662, 0.1669, 0.0576], ["Si", 0.8337, 0.5003, 0.057], ["Si", 0.0009, 0.8339, 0.0567], ["Si", 1.0, 0.3337, 0.0572], ["C", 0.1667, 0.5, 0.0716], ["C", 0.3333, 0.8333, 0.0716], ["C", 0.1667, 1.0, 0.0716], ["C", 0.3333, 0.3333, 0.0716], ["C", 0.5, 0.6667, 0.0716], ["C", 0.5, 0.1667, 0.0716], ["C", 0.6667, 0.5, 0.0716], ["C", 0.8333, 0.8333, 0.0716], ["C", 0.6667, 1.0, 0.0716], ["C", 0.8333, 0.3333, 0.0716], ["C", 0.0, 0.6667, 0.0716], ["C", 0.0, 0.1667, 0.0716], ["Si", 0.1667, 0.5, 0.1147], ["Si", 0.3333, 0.8333, 0.1147], ["Si", 0.1667, 1.0, 0.1147], ["Si", 0.3333, 0.3333, 0.1147], ["Si", 0.5, 0.6667, 0.1147], ["Si", 0.5, 0.1667, 0.1147], ["Si", 0.6667, 0.5, 0.1147], ["Si", 0.8333, 0.8333, 0.1147], ["Si", 0.6667, 1.0, 0.1147], ["Si", 0.8333, 0.3333, 0.1147], ["Si", 0.0, 0.6667, 0.1147], ["Si", 0.0, 0.1667, 0.1147], ["C", 0.1667, 0.6667, 0.129], ["C", 0.3333, 0.0, 0.129], ["C", 0.1667, 0.1667, 0.129], ["C", 0.3333, 0.5, 0.129], ["C", 0.5, 0.8333, 0.129], ["C", 0.5, 0.3333, 0.129], ["C", 0.6667, 0.6667, 0.129], ["C", 0.8333, 0.0, 0.129], ["C", 0.6667, 0.1667, 0.129], ["C", 0.8333, 0.5, 0.129], ["C", 0.0, 0.8333, 0.129], ["C", 0.0, 0.3333, 0.129], ["Si", 0.1667, 0.6667, 0.172], ["Si", 0.3333, 0.0, 0.172], ["Si", 0.1667, 0.1667, 0.172], ["Si", 0.3333, 0.5, 0.172], ["Si", 0.5, 0.8333, 0.172], ["Si", 0.5, 0.3333, 0.172], ["Si", 0.6667, 0.6667, 0.172], ["Si", 0.8333, 0.0, 0.172], ["Si", 0.6667, 0.1667, 0.172], ["Si", 0.8333, 0.5, 0.172], ["Si", 0.0, 0.8333, 0.172], ["Si", 0.0, 0.3333, 0.172], ["C", 1.0, 0.5, 0.1862], ["C", 0.1667, 0.8333, 0.1862], ["C", 0.0, 0.0, 0.1862], ["C", 0.1667, 0.3333, 0.1862], ["C", 0.3333, 0.6667, 0.1862], ["C", 0.3333, 0.1667, 0.1862], ["C", 0.5, 0.5, 0.1862], ["C", 0.6667, 0.8333, 0.1862], ["C", 0.5, 1.0, 0.1862], ["C", 0.6667, 0.3333, 0.1862], ["C", 0.8333, 0.6667, 0.1862], ["C", 0.8333, 0.1667, 0.1862], ["Si", 1.0, 0.5, 0.2294], ["Si", 0.1667, 0.8333, 0.2294], ["Si", 0.0, 0.0, 0.2294], ["Si", 0.1667, 0.3333, 0.2294], ["Si", 0.3333, 0.6667, 0.2294], ["Si", 0.3333, 0.1667, 0.2294], ["Si", 0.5, 0.5, 0.2294], ["Si", 0.6667, 0.8333, 0.2294], ["Si", 0.5, 1.0, 0.2294], ["Si", 0.6667, 0.3333, 0.2294], ["Si", 0.8333, 0.6667, 0.2294], ["Si", 0.8333, 0.1667, 0.2294], ["C", 0.1667, 0.6667, 0.2437], ["C", 0.3333, 0.0, 0.2437], ["C", 0.1667, 0.1667, 0.2437], ["C", 0.3333, 0.5, 0.2437], ["C", 0.5, 0.8333, 0.2437], ["C", 0.5, 0.3333, 0.2437], ["C", 0.6667, 0.6667, 0.2437], ["C", 0.8333, 0.0, 0.2437], ["C", 0.6667, 0.1667, 0.2437], ["C", 0.8333, 0.5, 0.2437], ["C", 0.0, 0.8333, 0.2437], ["C", 0.0, 0.3333, 0.2437], ["H", 0.1667, 0.6667, 0.2681], ["H", 0.3333, 0.0, 0.2681], ["H", 0.1667, 0.1667, 0.2681], ["H", 0.3333, 0.5, 0.2681], ["H", 0.5, 0.8333, 0.2681], ["H", 0.5, 0.3333, 0.2681], ["H", 0.6667, 0.6667, 0.2681], ["H", 0.8333, 0.0, 0.2681], ["H", 0.6667, 0.1667, 0.2681], ["H", 0.8333, 0.5, 0.2681], ["H", 0.0, 0.8333, 0.2681], ["H", 0.0, 0.3333, 0.2681], ["O", 0.4712, 0.284, 0.91], ["O", 0.1657, 0.1526, 0.9152], ["O", 0.07, 0.5598, 0.8509], ["Sc", 0.8751, 0.1675, 0.8755], ["Si", 0.304, 0.8808, 0.7418], ["Si", 0.999, 0.8434, 0.674], ["O", 0.7232, 0.4316, 0.7582], ["O", 0.1211, 0.0542, 0.7535], ["Sc", 0.2527, 0.6787, 0.878], ["Sc", 0.1973, 0.2235, 0.8423], ["Si", 0.7584, 0.2485, 0.6816], ["O", 0.2866, 0.9269, 0.7753], ["O", 0.438, 0.6911, 0.8608], ["O", 0.9449, 0.0431, 0.8528], ["O", 0.0014, 0.8774, 0.7092], ["O", 0.8838, 0.0591, 0.9135], ["O", 0.6687, 0.3365, 0.9631], ["O", 0.3494, 0.6692, 0.6625], ["O", 0.9366, 0.7854, 0.8418], ["Si", 0.8654, 0.8846, 0.8372], ["Si", 0.5998, 0.8146, 0.872], ["O", 0.0785, 0.3185, 0.8527], ["O", 0.8198, 0.7049, 0.7697], ["Sc", 0.5082, 0.0441, 0.8812], ["Sc", 0.7938, 0.3434, 0.9301], ["Sc", 0.6675, 0.3107, 0.8249], ["O", 0.601, 0.5038, 0.803], ["O", 0.2021, 0.5715, 0.9165], ["O", 0.319, 0.8869, 0.855], ["O", 0.8129, 0.1688, 0.9637], ["O", 0.4508, 0.8636, 0.7411], ["O", 0.8331, 0.6713, 0.9621], ["Si", 0.5345, 0.408, 0.8836], ["Si", 0.0023, 0.022, 0.9262], ["Sc", 0.4974, 0.5547, 0.8332], ["O", 0.1142, 0.3048, 0.6615], ["O", 0.8401, 0.9179, 0.8021], ["O", 0.3174, 0.6022, 0.7643], ["Si", 0.0538, 0.3016, 0.6965], ["Sc", 0.6583, 0.6704, 0.9359], ["O", 0.5017, 0.1607, 0.8487], ["O", 0.6754, 0.8414, 0.9646], ["O", 0.6075, 0.1804, 0.7025], ["O", 0.1419, 0.8338, 0.6611], ["O", 0.598, 0.7553, 0.7699], ["Si", 0.4423, 0.0827, 0.6856], ["O", 0.6451, 0.9803, 0.8632], ["O", 0.005, 0.0208, 0.9631], ["O", 0.6364, 0.8089, 0.6619], ["Si", 0.3523, 0.8295, 0.9475], ["O", 0.0036, 0.4961, 0.9606], ["O", 0.3078, 0.458, 0.8141], ["O", 0.8582, 0.6959, 0.6608], ["O", 0.3032, 0.02, 0.905], ["Si", 0.2083, 0.9245, 0.8745], ["O", 0.8427, 0.5212, 0.8125], ["Si", 0.9983, 0.0082, 0.7283], ["O", 0.1013, 0.7626, 0.8875], ["O", 0.5104, 0.5211, 0.9626], ["O", 0.8619, 0.5334, 0.9072], ["O", 0.4893, 0.6705, 0.7137], ["Si", 0.4639, 0.7217, 0.7477], ["O", 0.5455, 0.1716, 0.7912], ["O", 0.9584, 0.8619, 0.9155], ["Sc", 0.6923, 0.0006, 0.9351], ["O", 0.9696, 0.3302, 0.9135], ["O", 0.3988, 0.3712, 0.8603], ["O", 0.373, 0.1606, 0.664], ["Si", 0.0154, 0.4067, 0.8334], ["Si", 0.7738, 0.8275, 0.7713], ["O", 0.1749, 0.7416, 0.7256], ["O", 0.586, 0.5623, 0.8981], ["O", 0.0186, 0.5217, 0.6602], ["O", 0.3478, 0.6926, 0.9647], ["Sc", 0.9924, 0.7052, 0.9298], ["O", 0.6327, 0.8162, 0.9078], ["O", 0.4907, 0.9777, 0.9633], ["O", 0.2671, 0.1769, 0.8025], ["O", 0.1974, 0.8251, 0.9601], ["O", 0.6942, 0.7716, 0.8488], ["O", 0.351, 0.0155, 0.7161], ["O", 0.8371, 0.9357, 0.7425], ["O", 0.3947, 0.2718, 0.7478], ["Si", 0.4972, 0.6687, 0.6775], ["O", 0.0006, 0.9827, 0.6584], ["O", 0.1586, 0.3639, 0.9608], ["O", 0.4759, 0.9875, 0.661], ["O", 0.6712, 0.4346, 0.8622], ["Sc", 0.3535, 0.0425, 0.8141], ["O", 0.7137, 0.3444, 0.6596], ["Si", 0.7523, 0.5459, 0.7852], ["Si", 0.3186, 0.1608, 0.9241], ["Sc", 0.8981, 0.6003, 0.8593], ["O", 0.7863, 0.1416, 0.6592], ["O", 0.0268, 0.1495, 0.7095], ["Sc", 0.1625, 0.6152, 0.6932], ["O", 0.3969, 0.8486, 0.9124], ["O", 0.8421, 0.295, 0.8403], ["O", 0.1949, 0.036, 0.8525], ["O", 0.685, 0.156, 0.9071], ["O", 0.067, 0.4374, 0.7979], ["O", 0.4939, 0.526, 0.6625], ["O", 0.1717, 0.4535, 0.7102], ["Sc", 0.5595, 0.2443, 0.75], ["Si", 0.0944, 0.4361, 0.9367], ["O", 0.9005, 0.3078, 0.7023], ["Si", 0.2478, 0.208, 0.7668], ["Si", 0.219, 0.4579, 0.7844], ["O", 0.1795, 0.3142, 0.7652], ["O", 0.3312, 0.1556, 0.9606]]}, "structure_after_r2scan": {"lattice_angstrom": [[9.228, 5.328, 0.0], [-9.228, 5.328, 0.0], [0.0, 0.0, 43.909]], "sites_fractional": [["Si", 0.0008, 0.5016, 0.6244], ["Si", 0.1623, 0.8323, 0.6232], ["Si", 0.0001, 0.9986, 0.6221], ["Si", 0.1539, 0.3255, 0.6256], ["Si", 0.3328, 0.6651, 0.6238], ["Si", 0.3398, 0.1647, 0.6267], ["Si", 0.4974, 0.5003, 0.6251], ["Si", 0.6632, 0.8295, 0.6246], ["Si", 0.4944, 0.9955, 0.6234], ["Si", 0.6749, 0.336, 0.6235], ["Si", 0.8343, 0.6683, 0.6234], ["Si", 0.8236, 0.1605, 0.6228], ["C", 0.1688, 0.6682, 0.6101], ["C", 0.3302, 0.998, 0.6098], ["C", 0.1708, 0.1674, 0.6115], ["C", 0.327, 0.4947, 0.611], ["C", 0.4989, 0.8317, 0.6098], ["C", 0.5026, 0.3348, 0.6123], ["C", 0.6649, 0.6647, 0.6101], ["C", 0.8305, 0.9969, 0.6102], ["C", 0.66, 0.1633, 0.6087], ["C", 0.8357, 0.5033, 0.6094], ["C", 0.9988, 0.8323, 0.6078], ["C", 0.9928, 0.3299, 0.6098], ["Si", 0.1674, 0.6672, 0.5669], ["Si", 0.3324, 0.9999, 0.5668], ["Si", 0.1685, 0.1673, 0.5675], ["Si", 0.3316, 0.4986, 0.5674], ["Si", 0.4998, 0.8332, 0.5667], ["Si", 0.5003, 0.3337, 0.5677], ["Si", 0.6665, 0.6663, 0.567], ["Si", 0.8323, 0.999, 0.5668], ["Si", 0.6652, 0.1661, 0.5663], ["Si", 0.8339, 0.5008, 0.5667], ["Si", 0.9998, 0.8328, 0.5659], ["Si", 0.9986, 0.3329, 0.567], ["C", 0.1667, 0.5, 0.5526], ["C", 0.3333, 0.8333, 0.5526], ["C", 0.1667, 1.0, 0.5526], ["C", 0.3333, 0.3333, 0.5526], ["C", 0.5, 0.6667, 0.5526], ["C", 0.5, 0.1667, 0.5526], ["C", 0.6667, 0.5, 0.5526], ["C", 0.8333, 0.8333, 0.5526], ["C", 0.6667, 1.0, 0.5526], ["C", 0.8333, 0.3333, 0.5526], ["C", 0.0, 0.6667, 0.5526], ["C", 0.0, 0.1667, 0.5526], ["Si", 0.1667, 0.5, 0.5094], ["Si", 0.3333, 0.8333, 0.5094], ["Si", 0.1667, 1.0, 0.5094], ["Si", 0.3333, 0.3333, 0.5094], ["Si", 0.5, 0.6667, 0.5094], ["Si", 0.5, 0.1667, 0.5094], ["Si", 0.6667, 0.5, 0.5094], ["Si", 0.8333, 0.8333, 0.5094], ["Si", 0.6667, 1.0, 0.5094], ["Si", 0.8333, 0.3333, 0.5094], ["Si", 0.0, 0.6667, 0.5094], ["Si", 0.0, 0.1667, 0.5094], ["C", 0.1667, 0.6667, 0.4951], ["C", 0.3333, 0.0, 0.4951], ["C", 0.1667, 0.1667, 0.4951], ["C", 0.3333, 0.5, 0.4951], ["C", 0.5, 0.8333, 0.4951], ["C", 0.5, 0.3333, 0.4951], ["C", 0.6667, 0.6667, 0.4951], ["C", 0.8333, 0.0, 0.4951], ["C", 0.6667, 0.1667, 0.4951], ["C", 0.8333, 0.5, 0.4951], ["C", 0.0, 0.8333, 0.4951], ["C", 0.0, 0.3333, 0.4951], ["Si", 0.1667, 0.6667, 0.4521], ["Si", 0.3333, 0.0, 0.4521], ["Si", 0.1667, 0.1667, 0.4521], ["Si", 0.3333, 0.5, 0.4521], ["Si", 0.5, 0.8333, 0.4521], ["Si", 0.5, 0.3333, 0.4521], ["Si", 0.6667, 0.6667, 0.4521], ["Si", 0.8333, 0.0, 0.4521], ["Si", 0.6667, 0.1667, 0.4521], ["Si", 0.8333, 0.5, 0.4521], ["Si", 0.0, 0.8333, 0.4521], ["Si", 0.0, 0.3333, 0.4521], ["C", 1.0, 0.5, 0.4379], ["C", 0.1667, 0.8333, 0.4379], ["C", 0.0, 0.0, 0.4379], ["C", 0.1667, 0.3333, 0.4379], ["C", 0.3333, 0.6667, 0.4379], ["C", 0.3333, 0.1667, 0.4379], ["C", 0.5, 0.5, 0.4379], ["C", 0.6667, 0.8333, 0.4379], ["C", 0.5, 1.0, 0.4379], ["C", 0.6667, 0.3333, 0.4379], ["C", 0.8333, 0.6667, 0.4379], ["C", 0.8333, 0.1667, 0.4379], ["Si", 1.0, 0.5, 0.3947], ["Si", 0.1667, 0.8333, 0.3947], ["Si", 0.0, 0.0, 0.3947], ["Si", 0.1667, 0.3333, 0.3947], ["Si", 0.3333, 0.6667, 0.3947], ["Si", 0.3333, 0.1667, 0.3947], ["Si", 0.5, 0.5, 0.3947], ["Si", 0.6667, 0.8333, 0.3947], ["Si", 0.5, 1.0, 0.3947], ["Si", 0.6667, 0.3333, 0.3947], ["Si", 0.8333, 0.6667, 0.3947], ["Si", 0.8333, 0.1667, 0.3947], ["C", 0.1667, 0.6667, 0.3804], ["C", 0.3333, 0.0, 0.3804], ["C", 0.1667, 0.1667, 0.3804], ["C", 0.3333, 0.5, 0.3804], ["C", 0.5, 0.8333, 0.3804], ["C", 0.5, 0.3333, 0.3804], ["C", 0.6667, 0.6667, 0.3804], ["C", 0.8333, 0.0, 0.3804], ["C", 0.6667, 0.1667, 0.3804], ["C", 0.8333, 0.5, 0.3804], ["C", 0.0, 0.8333, 0.3804], ["C", 0.0, 0.3333, 0.3804], ["H", 0.1667, 0.6667, 0.356], ["H", 0.3333, 0.0, 0.356], ["H", 0.1667, 0.1667, 0.356], ["H", 0.3333, 0.5, 0.356], ["H", 0.5, 0.8333, 0.356], ["H", 0.5, 0.3333, 0.356], ["H", 0.6667, 0.6667, 0.356], ["H", 0.8333, 0.0, 0.356], ["H", 0.6667, 0.1667, 0.356], ["H", 0.8333, 0.5, 0.356], ["H", 0.0, 0.8333, 0.356], ["H", 0.0, 0.3333, 0.356], ["Si", 0.9995, 0.498, 0.9998], ["Si", 0.1719, 0.8324, 0.9995], ["Si", 0.0019, 0.0049, 0.9997], ["Si", 0.166, 0.3393, 0.9986], ["Si", 0.3386, 0.6693, 0.002], ["Si", 0.3353, 0.1677, 0.9984], ["Si", 0.5013, 0.5019, 0.9993], ["Si", 0.6701, 0.834, 0.0018], ["Si", 0.5023, 0.9996, 0.0016], ["Si", 0.6661, 0.3339, 0.9995], ["Si", 0.8329, 0.6668, 0.9992], ["Si", 0.8299, 0.1664, 0.0003], ["C", 0.1668, 0.6653, 0.0142], ["C", 0.3341, 0.0005, 0.0136], ["C", 0.17, 0.1719, 0.0126], ["C", 0.3337, 0.5006, 0.0141], ["C", 0.5035, 0.835, 0.016], ["C", 0.4991, 0.3332, 0.0135], ["C", 0.6687, 0.6667, 0.0149], ["C", 0.836, 0.0024, 0.0148], ["C", 0.6649, 0.167, 0.0149], ["C", 0.8353, 0.5015, 0.0137], ["C", 0.0041, 0.8355, 0.0122], ["C", 0.9989, 0.3331, 0.0141], ["Si", 0.166, 0.6661, 0.0573], ["Si", 0.3333, 0.0003, 0.0571], ["Si", 0.1677, 0.1685, 0.0565], ["Si", 0.3333, 0.4997, 0.0571], ["Si", 0.501, 0.8337, 0.0581], ["Si", 0.4994, 0.3331, 0.0567], ["Si", 0.667, 0.6663, 0.0573], ["Si", 0.8339, 0.0007, 0.0574], ["Si", 0.666, 0.1665, 0.0574], ["Si", 0.8336, 0.5001, 0.0569], ["Si", 0.0009, 0.8336, 0.0566], ["Si", 0.9997, 0.3332, 0.0571], ["C", 0.1667, 0.5, 0.0716], ["C", 0.3333, 0.8333, 0.0716], ["C", 0.1667, 1.0, 0.0716], ["C", 0.3333, 0.3333, 0.0716], ["C", 0.5, 0.6667, 0.0716], ["C", 0.5, 0.1667, 0.0716], ["C", 0.6667, 0.5, 0.0716], ["C", 0.8333, 0.8333, 0.0716], ["C", 0.6667, 1.0, 0.0716], ["C", 0.8333, 0.3333, 0.0716], ["C", 0.0, 0.6667, 0.0716], ["C", 0.0, 0.1667, 0.0716], ["Si", 0.1667, 0.5, 0.1147], ["Si", 0.3333, 0.8333, 0.1147], ["Si", 0.1667, 1.0, 0.1147], ["Si", 0.3333, 0.3333, 0.1147], ["Si", 0.5, 0.6667, 0.1147], ["Si", 0.5, 0.1667, 0.1147], ["Si", 0.6667, 0.5, 0.1147], ["Si", 0.8333, 0.8333, 0.1147], ["Si", 0.6667, 1.0, 0.1147], ["Si", 0.8333, 0.3333, 0.1147], ["Si", 0.0, 0.6667, 0.1147], ["Si", 0.0, 0.1667, 0.1147], ["C", 0.1667, 0.6667, 0.129], ["C", 0.3333, 0.0, 0.129], ["C", 0.1667, 0.1667, 0.129], ["C", 0.3333, 0.5, 0.129], ["C", 0.5, 0.8333, 0.129], ["C", 0.5, 0.3333, 0.129], ["C", 0.6667, 0.6667, 0.129], ["C", 0.8333, 0.0, 0.129], ["C", 0.6667, 0.1667, 0.129], ["C", 0.8333, 0.5, 0.129], ["C", 0.0, 0.8333, 0.129], ["C", 0.0, 0.3333, 0.129], ["Si", 0.1667, 0.6667, 0.172], ["Si", 0.3333, 0.0, 0.172], ["Si", 0.1667, 0.1667, 0.172], ["Si", 0.3333, 0.5, 0.172], ["Si", 0.5, 0.8333, 0.172], ["Si", 0.5, 0.3333, 0.172], ["Si", 0.6667, 0.6667, 0.172], ["Si", 0.8333, 0.0, 0.172], ["Si", 0.6667, 0.1667, 0.172], ["Si", 0.8333, 0.5, 0.172], ["Si", 0.0, 0.8333, 0.172], ["Si", 0.0, 0.3333, 0.172], ["C", 1.0, 0.5, 0.1862], ["C", 0.1667, 0.8333, 0.1862], ["C", 0.0, 0.0, 0.1862], ["C", 0.1667, 0.3333, 0.1862], ["C", 0.3333, 0.6667, 0.1862], ["C", 0.3333, 0.1667, 0.1862], ["C", 0.5, 0.5, 0.1862], ["C", 0.6667, 0.8333, 0.1862], ["C", 0.5, 1.0, 0.1862], ["C", 0.6667, 0.3333, 0.1862], ["C", 0.8333, 0.6667, 0.1862], ["C", 0.8333, 0.1667, 0.1862], ["Si", 1.0, 0.5, 0.2294], ["Si", 0.1667, 0.8333, 0.2294], ["Si", 0.0, 0.0, 0.2294], ["Si", 0.1667, 0.3333, 0.2294], ["Si", 0.3333, 0.6667, 0.2294], ["Si", 0.3333, 0.1667, 0.2294], ["Si", 0.5, 0.5, 0.2294], ["Si", 0.6667, 0.8333, 0.2294], ["Si", 0.5, 1.0, 0.2294], ["Si", 0.6667, 0.3333, 0.2294], ["Si", 0.8333, 0.6667, 0.2294], ["Si", 0.8333, 0.1667, 0.2294], ["C", 0.1667, 0.6667, 0.2437], ["C", 0.3333, 0.0, 0.2437], ["C", 0.1667, 0.1667, 0.2437], ["C", 0.3333, 0.5, 0.2437], ["C", 0.5, 0.8333, 0.2437], ["C", 0.5, 0.3333, 0.2437], ["C", 0.6667, 0.6667, 0.2437], ["C", 0.8333, 0.0, 0.2437], ["C", 0.6667, 0.1667, 0.2437], ["C", 0.8333, 0.5, 0.2437], ["C", 0.0, 0.8333, 0.2437], ["C", 0.0, 0.3333, 0.2437], ["H", 0.1667, 0.6667, 0.2681], ["H", 0.3333, 0.0, 0.2681], ["H", 0.1667, 0.1667, 0.2681], ["H", 0.3333, 0.5, 0.2681], ["H", 0.5, 0.8333, 0.2681], ["H", 0.5, 0.3333, 0.2681], ["H", 0.6667, 0.6667, 0.2681], ["H", 0.8333, 0.0, 0.2681], ["H", 0.6667, 0.1667, 0.2681], ["H", 0.8333, 0.5, 0.2681], ["H", 0.0, 0.8333, 0.2681], ["H", 0.0, 0.3333, 0.2681], ["O", 0.4749, 0.2773, 0.91], ["O", 0.1712, 0.1577, 0.9159], ["O", 0.0725, 0.5522, 0.8511], ["Sc", 0.8751, 0.1601, 0.8758], ["Si", 0.3031, 0.8729, 0.7418], ["Si", 0.9971, 0.8398, 0.6739], ["O", 0.7246, 0.4228, 0.7589], ["O", 0.1204, 0.0461, 0.7535], ["Sc", 0.2532, 0.6731, 0.8784], ["Sc", 0.2007, 0.218, 0.8425], ["Si", 0.7573, 0.2444, 0.6817], ["O", 0.2874, 0.9213, 0.7751], ["O", 0.4378, 0.6841, 0.8613], ["O", 0.9416, 0.0341, 0.8533], ["O", 0.9982, 0.8712, 0.7091], ["O", 0.885, 0.0536, 0.914], ["O", 0.6692, 0.3344, 0.9632], ["O", 0.3488, 0.6657, 0.6628], ["O", 0.9373, 0.7785, 0.8428], ["Si", 0.8648, 0.8762, 0.8377], ["Si", 0.5996, 0.8087, 0.8722], ["O", 0.081, 0.3111, 0.8533], ["O", 0.8203, 0.6974, 0.7697], ["Sc", 0.5076, 0.0384, 0.8815], ["Sc", 0.7919, 0.3372, 0.9302], ["Sc", 0.6696, 0.3027, 0.8247], ["O", 0.6039, 0.4983, 0.8036], ["O", 0.2016, 0.5686, 0.9173], ["O", 0.3175, 0.8815, 0.8556], ["O", 0.8116, 0.1642, 0.9637], ["O", 0.4494, 0.8548, 0.7411], ["O", 0.8313, 0.6697, 0.9619], ["Si", 0.5376, 0.4009, 0.8834], ["Si", 0.0085, 0.0233, 0.9264], ["Sc", 0.4995, 0.5495, 0.8336], ["O", 0.1139, 0.3006, 0.6616], ["O", 0.8386, 0.9078, 0.8025], ["O", 0.3171, 0.5942, 0.7644], ["Si", 0.0525, 0.2955, 0.6966], ["Sc", 0.6503, 0.6615, 0.9364], ["O", 0.5027, 0.1541, 0.8487], ["O", 0.6743, 0.8364, 0.9648], ["O", 0.6058, 0.1756, 0.7025], ["O", 0.1405, 0.8314, 0.6612], ["O", 0.5974, 0.747, 0.7699], ["Si", 0.4407, 0.0783, 0.6854], ["O", 0.6436, 0.9734, 0.8633], ["O", 0.0063, 0.0189, 0.9632], ["O", 0.6356, 0.8058, 0.662], ["Si", 0.3519, 0.8268, 0.9476], ["O", 0.0022, 0.4924, 0.9608], ["O", 0.3101, 0.4509, 0.8143], ["O", 0.8561, 0.6931, 0.6608], ["O", 0.3001, 0.0145, 0.9055], ["Si", 0.2049, 0.9174, 0.875], ["O", 0.8445, 0.5146, 0.8128], ["Si", 0.997, 0.0021, 0.7285], ["O", 0.1027, 0.7542, 0.888], ["O", 0.5049, 0.5132, 0.9629], ["O", 0.862, 0.5282, 0.9074], ["O", 0.4892, 0.6633, 0.7136], ["Si", 0.4633, 0.7133, 0.7477], ["O", 0.5464, 0.163, 0.7915], ["O", 0.9764, 0.8681, 0.915], ["Sc", 0.6934, 0.9951, 0.9354], ["O", 0.9693, 0.3254, 0.9139], ["O", 0.4022, 0.3631, 0.8601], ["O", 0.3721, 0.1574, 0.6642], ["Si", 0.0183, 0.3991, 0.8338], ["Si", 0.7735, 0.8193, 0.7715], ["O", 0.1726, 0.7326, 0.7263], ["O", 0.5872, 0.5549, 0.8979], ["O", 0.0169, 0.5159, 0.6606], ["O", 0.3483, 0.6912, 0.9651], ["Sc", 0.9918, 0.7005, 0.93], ["O", 0.6326, 0.8105, 0.908], ["O", 0.49, 0.9748, 0.9634], ["O", 0.2676, 0.168, 0.8026], ["O", 0.1972, 0.8221, 0.9602], ["O", 0.6941, 0.7641, 0.8494], ["O", 0.3492, 0.0053, 0.7156], ["O", 0.8368, 0.9302, 0.7431], ["O", 0.3955, 0.2609, 0.7479], ["Si", 0.4972, 0.6648, 0.6774], ["O", 0.9998, 0.9799, 0.6587], ["O", 0.1578, 0.3613, 0.9613], ["O", 0.4757, 0.9846, 0.661], ["O", 0.6743, 0.4257, 0.8625], ["Sc", 0.3538, 0.0344, 0.8144], ["O", 0.7132, 0.3407, 0.6599], ["Si", 0.7543, 0.539, 0.7855], ["Si", 0.3205, 0.1577, 0.9243], ["Sc", 0.8996, 0.5915, 0.8596], ["O", 0.7859, 0.1384, 0.6593], ["O", 0.0256, 0.1438, 0.7098], ["Sc", 0.161, 0.6091, 0.6934], ["O", 0.3971, 0.8447, 0.9126], ["O", 0.845, 0.2889, 0.8408], ["O", 0.1941, 0.0302, 0.8531], ["O", 0.6854, 0.1492, 0.9072], ["O", 0.0683, 0.4278, 0.7982], ["O", 0.4935, 0.5225, 0.6625], ["O", 0.1698, 0.4474, 0.7105], ["Sc", 0.5617, 0.2356, 0.7504], ["Si", 0.0934, 0.4321, 0.9371], ["O", 0.8984, 0.3012, 0.7027], ["Si", 0.2487, 0.199, 0.7668], ["Si", 0.2205, 0.4495, 0.7846], ["O", 0.1816, 0.3064, 0.7653], ["O", 0.3331, 0.1524, 0.9608]]}, "definitions": "The barrier for holes is the channel's valence edge less the insulator's, and that for electrons is the insulator's conduction edge less the channel's. By our own rule, the glass's valence edge passes over one filled level for every 20 anions, which in oxides usually puts it 0.2 to 0.7 eV under the highest, and with nitrogen can put it further. Its conduction edge passes over up to as many empty levels that are spread over fewer than ten atoms.", "notes_on_the_results": {"known_limit": "Against 12 measured cases on GaN and SiC, ten of this method's conduction edges were within about 0.8 eV, as often high as low. MgO's was about 3 eV too low, and that of an oxide of Al and Ti 1.5 eV too high. So a change in the barrier for electrons between insulators was no better than predicting none. "}, "run_times": ["r²SCAN and HSE06 on the channel's crystal (8 atoms): 8 s on 16 vCPUs (Intel Xeon).", "melt, quench and vibrations of the glass with PET-MAD, 6 runs (112 atoms): 978 to 3,005 s each on 4 vCPUs (AMD EPYC, Intel Xeon).", "r²SCAN relaxation of the glass in the DFT code, 6 runs (112 atoms): 117 to 459 s each on 16 vCPUs (AMD EPYC).", "levels of the glass in the DFT code, once with HSE06 and twice with dielectric-dependent PBE0, 6 runs (112 atoms): 226 to 379 s each on 16 vCPUs (AMD EPYC, Intel Xeon).", "melt and quench of the insulator on the channel with PET-MAD, 10 runs (278 atoms): 694 to 3,382 s each on 16 vCPUs (AMD EPYC, Intel Xeon).", "r²SCAN relaxation of the stack in the DFT code, 10 runs (374 atoms): 132 to 309 s each on 16 vCPUs (AMD EPYC, Intel Xeon)."]}